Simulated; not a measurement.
{"formula": "TlTaS3", "space_group": "Pnma", "property": "the band gap in the modified Becke–Johnson potential, a semilocal stand-in for a hybrid", "method": {"name": "the mBJ potential, starting from the crystal as relaxed in r²SCAN", "program": "VASP 6.6.1", "run_in": "mBJ", "in_general": "Tran and Blaha's potential (2009) is made for gaps. It is self-consistent on the ground state's structure and magnetic order, without spin–orbit coupling. In our tests against measured gaps, it erred by 0.2 eV without bias for 29 common s–p semiconductors, where r²SCAN was 0.55 too low. mBJ averaged 0.7 too low for wide-gap insulators, 0.4 for empty d shells and 1.3 for copper(I). Open d shells can be far off. VASP gives the potential and its levels, and our own scripts find the band edges.", "caveats": ["The authors of mBJ fitted its two parameters to the measured band gaps of 23 solids, and this crystal may have been among them."]}, "values": {"band_gap_in_mBJ_in_eV": 0.83, "excess_of_the_least_direct_gap_over_the_band_gap_in_mBJ_in_eV": 0.02}, "structure": {"cell": {"a": 9.34, "b": 3.519, "c": 14.456}, "sites": [["Tl", "4c", 0.0253, 0.25, 0.1726], ["Ta", "4c", 0.3389, 0.25, 0.9305], ["S", "4c", 0.2461, 0.25, 0.7875], ["S", "4c", 0.3082, 0.25, 0.5], ["S", "4c", 0.479, 0.25, 0.0982]], "relaxed_in": "r²SCAN", "starting_structure": "a measured one from the Crystallography Open Database"}, "notes_on_the_results": {"notes": ["Band gap in mBJ, by VASP, on the structure that r²SCAN gave: 0.83 eV, indirect, from Γ to a point near k = (0.29, 0, 0). At their nearest, the two edges' k-points lie 0.19 Å⁻¹ apart. The least direct gap is 0.85 eV, at a point near k = (0.08, 0, 0). Here k is in the reciprocal axes of the conventional cell.", "The potential's strength c, which follows from the cell's mean of |∇ρ|/ρ, is 1.26. Becke and Johnson's own potential has c = 1.", "Band gap in r²SCAN itself, by our DFT code in the ground state: 0.72 eV, indirect, from a point near k = (0.08, 0, 0) to a point near k = (0.25, 0, 0)."]}, "run_times": {"this_calculation": ["VASP, mBJ ground state and band-edge search (20 atoms, 48 k-points): 14 min on 16 vCPUs (AMD EPYC)."]}}